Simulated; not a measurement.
{"formula": "SrAg3In6", "space_group": "P2_1/m", "property": "electric field gradients and quadrupole couplings", "method": {"name": "r²SCAN", "program": "dft", "known_error": "In our tests on 74 crystals, 83 quadrupole couplings of various elements lay typically 10% from the measured ones, and within 25% four times in five, though small ones can be far off."}, "notes": ["The gradients are for atoms at rest. Vzz is the tensor's principal value of largest size. A coupling is the size of eQVzz/h, for the isotope's tabulated quadrupole moment Q (Stone, IAEA, INDC(NDS)-0833, 2021). A site's number counts its element's sites in the structure's order.", "Spin–orbit coupling is left out, which can move the gradients at and beside In. In our tests it moved some heavy elements' by next to nothing, and Bi's in Bi₂Se₃ by over half."], "caution": "Some of these results are doubtful; see the notes after them.", "values": {"sites": {"Sr": {"Vzz_1e21_V_per_m2": 0.91, "asymmetry": 0.43, "isotope": "87Sr", "quadrupole_coupling_size_MHz": 6.69, "highest_NQR_line_MHz": 1.1}, "Ag1": {"Vzz_1e21_V_per_m2": 1.21, "asymmetry": 0.19}, "Ag2": {"Vzz_1e21_V_per_m2": 1.64, "asymmetry": 0.41}, "Ag3": {"Vzz_1e21_V_per_m2": 2.8, "asymmetry": 0.85}, "In1": {"Vzz_1e21_V_per_m2": 5.6, "asymmetry": 0.24, "Vzz_axis": "towards a neighbouring Ag", "isotope": "115In", "quadrupole_coupling_size_MHz": 104, "highest_NQR_line_MHz": 17.3}, "In2": {"Vzz_1e21_V_per_m2": -5.73, "asymmetry": 0.47, "Vzz_axis": "at 13° to its shortest bond (to In)", "isotope": "115In", "quadrupole_coupling_size_MHz": 107, "highest_NQR_line_MHz": 17.5}, "In3": {"Vzz_1e21_V_per_m2": 9.9, "asymmetry": 0.69, "Vzz_axis": "at 62° to its shortest bond (to Ag)", "isotope": "115In", "quadrupole_coupling_size_MHz": 185, "highest_NQR_line_MHz": 29.6}, "In4": {"Vzz_1e21_V_per_m2": 1.54, "asymmetry": 0.32, "Vzz_axis": "at 59° to its shortest bond (to Ag)", "isotope": "115In", "quadrupole_coupling_size_MHz": 28.7, "highest_NQR_line_MHz": 4.75}, "In5": {"Vzz_1e21_V_per_m2": -2.29, "asymmetry": 0.28, "Vzz_axis": "at 58° to its shortest bond (to Ag)", "isotope": "115In", "quadrupole_coupling_size_MHz": 42.8, "highest_NQR_line_MHz": 7.09}, "In6": {"Vzz_1e21_V_per_m2": 9.63, "asymmetry": 0.14, "Vzz_axis": "at 89° to its shortest bond (to Ag)", "isotope": "115In", "quadrupole_coupling_size_MHz": 180, "highest_NQR_line_MHz": 29.9}}}, "structure": {"cell": {"a": 9.662, "b": 4.997, "c": 10.107, "beta": 100.33}, "sites": [["Sr", "2e", 0.0757, 0.25, 0.2662], ["Ag", "2e", 0.1638, 0.25, 0.9193], ["Ag", "2e", 0.4027, 0.25, 0.1706], ["Ag", "2e", 0.8304, 0.25, 0.4941], ["In", "2e", 0.1263, 0.25, 0.6277], ["In", "2e", 0.3864, 0.25, 0.4882], ["In", "2e", 0.4585, 0.25, 0.8961], ["In", "2e", 0.6555, 0.25, 0.6951], ["In", "2e", 0.715, 0.25, 0.2076], ["In", "2e", 0.8645, 0.25, 0.9534]], "relaxed_in": "r²SCAN", "starting_structure": "a calculated one from the Alexandria database"}, "ground_state": {"method": "r²SCAN", "program": "dft", "energy_above_hull_meV_per_atom": 46, "magnetic_order": "none"}, "notes_on_the_results": {"notes": ["At In1, a coarser mesh of k-points changes the gradient by 7%.", "At In4, a coarser mesh of k-points changes the gradient by 10%.", "At In5, a coarser mesh of k-points changes the gradient by 9%.", "By Löwdin's projections, In2's p orbital along the axis of Vzz holds 0.67 electrons, and the two across it 0.60 each on average; In3's p orbital along the axis of Vzz holds 0.55 electrons, and the two across it 0.73 each on average; In6's p orbital along the axis of Vzz holds 0.61 electrons, and the two across it 0.77 each on average. These counts move charge from anions to cations, so they compare only between sites with like neighbours, and to about 0.03 electron. In our tests an imbalance of under 0.2 electron followed the gradient poorly.", "At Sr, Ag1, Ag2 and Ag3, a coarser mesh of k-points may change the gradient by up to a quarter, or by 0.04 × 10²¹ V/m² where it is small.", "Where the asymmetry is near 1, Vzz's sign and axis say little."]}, "run_times": {"this_property": ["r²SCAN single point with electric field gradients, 2 runs (20 atoms): 44 s (180 k-points) and 83 s (400 k-points) on 16 vCPUs (Intel Xeon).", "r²SCAN single point (20 atoms, 180 k-points): 85 s on 16 vCPUs (Intel Xeon).", "Together these used 57 vCPU-minutes."]}}